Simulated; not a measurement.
{"formula": "LiAsF6", "space_group": "R-3", "property": "point defect", "of": {"defect": "S on F's site"}, "method": {"name": "r²SCAN supercell at one k-point, searched from several starting structures in PBEsol, corrected for its size, and set against HSE06's band edges", "program": "VASP 6.6.1, with our DFT code for the band edges and the permittivity, and pydefect 0.10.1 for the correction", "known_error": "Twenty-four acceptors' levels were 0.26 eV from measured ones on average, and mostly too deep; formation energies were 0.5 eV off for Schottky and Frenkel pairs, nearly all in halides, and a like calculation of neutral oxygen vacancies was 0.8 eV off."}, "notes": ["Charges from +3 to −1 were calculated, in a supercell of 64 atoms whose images lie 9.9 Å apart. There, at one mean-value k-point, away from Γ, VASP relaxed 15 defect structures with PBEsol, and then, with r²SCAN, the best at each charge that the defect held. A relaxation stops, often at its first step in the second functional, once it is predicted to gain under 4 meV more in the first or 8 meV in the second, and that gain is counted. One that runs out of steps may have up to 50 meV left. The size correction (after Kumagai and Oba) uses a static permittivity of 4.9 to 5.4 by axis.", "The remaining notes are on the crystal's structure and ground state.", "The gap of a halide in r²SCAN is typically 25 to 35% too narrow, by our tests."], "caution": "Some of these results are doubtful; see the notes after them.", "structure": {"cell": {"a": 4.943, "c": 13.069}, "sites": [["Li", "3a", 0, 0, 0], ["As", "3b", 0, 0, 0.5], ["F", "18f", 0.0289, 0.4009, 0.2435]], "relaxed_in": "r²SCAN", "starting_structure": "a calculated one from the Materials Project"}, "values": {"host_band_gap_eV": 8.38, "stable_charges": [3, 2, 1, 0, -1], "further_charges_may_be_stable": true, "transition_levels": [{"charges": "+3/+2", "above_valence_band_eV": 2.51, "below_conduction_band_eV": 5.87}, {"charges": "+2/+1", "above_valence_band_eV": 2.86, "below_conduction_band_eV": 5.51}, {"charges": "+1/0", "above_valence_band_eV": 3.69, "below_conduction_band_eV": 4.69}, {"charges": "0/-1", "above_valence_band_eV": 6.07, "below_conduction_band_eV": 2.31}], "formation_energy_with_fermi_level_at_valence_band_top_eV": {"+3": -6.44, "+2": -3.93, "+1": -1.07, "0": 2.62, "-1": 8.69}, "formation_energy_with_fermi_level_in_mid_gap_eV": 2.62, "growth_for_these_energies": {"favours_the_defect": "most", "chemical_potentials_from_elements_at_0_K_eV": {"S": 0.0, "F": -2.64}, "in_equilibrium_with": ["elemental S", "solid LiF from the Materials Project", "solid AsF₃ from the Materials Project"]}, "unpaired_electrons": {"+3": 0, "+2": 1, "+1": 0, "0": 1, "-1": 0}, "capture_of_a_carrier": {"charge_before": -1, "captures": "hole", "zero_phonon_line_eV": 6.07, "relaxation_energy_eV": 1.37, "mean_phonon_energy_meV": 59, "huang_rhys_factor": 23.4, "classical_barrier_to_nonradiative_capture_eV": 4.02, "emission_peak_if_radiative_eV": 4.7, "emission_width_at_300_K_eV": 0.74}}, "ground_state": {"method": "r²SCAN", "program": "our DFT code", "energy_above_hull_meV_per_atom": 0, "magnetic_order": "none"}, "repeats": [{"of": "the study of a defect", "report": ["With r²SCAN, our DFT code recomputed the charge states that are stable or nearly so, on VASP's structures, with its own PAW files and elemental energies. The conditions of growth, the permittivity and HSE06's shift of the band edges weren't recomputed. Our DFT code's orbitals weren't examined, so VASP's runs decide which states count, and which of them move with a band edge. VASP's values are in brackets. Counting from the valence-band top, it has (+3/+2) at 2.67 eV (2.51 eV); (+2/+1) at 2.92 eV (2.86 eV); (+1/0) at 3.79 eV (3.69 eV); (0/−1) at 6.03 eV (6.07 eV). The defect's formation energy in mid-gap is 2.65 eV (2.62 eV), and its emission peaks at 4.66 eV (4.70 eV). The band is 0.74 eV wide (0.74 eV) at 300 K, but that keeps the phonons' energy from VASP's forces. The light is that of the transition that was picked from VASP's levels, and its relaxation is 1.38 eV (1.37 eV)."], "run_times": {"this_calculation": ["Our DFT code, r²SCAN single point, 7 runs (64 atoms, 1 k-point): from 24 s to 55 s (both of those: spin-polarised) on 4 vCPUs (Intel Xeon), summing to 3.9 min.", "pydefect, finite-size charge corrections, 5 runs: 1 to 2 s each on 4 vCPUs (AMD EPYC), summing to 9 s.", "Our DFT code, r²SCAN single point with band energies (8 atoms, 6×6×6 k-mesh, bands at 26 k-points): 11 s on 4 vCPUs (Intel Xeon).", "Together these used 17 vCPU-minutes."]}}], "notes_on_the_results": {"notes": ["Aligned by the mean electrostatic potential, HSE06's valence-band top lies 1.18 eV below r²SCAN's, and its conduction-band bottom 0.56 eV above r²SCAN's, whose gap is 6.64 eV with the supercell's settings. Unless it is said below, a deep level stays put while those edges move, so its depth changes by that edge's shift.", "At a charge of −1, it has 1 As at 2.09 Å and 1 Li at 2.33 Å, where F had 1 As at 1.74 Å and 1 Li at 2.02 Å, and lies 0.5 Å off the site. At a charge of 0, with one unpaired electron and 84% of the atoms' spin on one S, it has 1 As at 2.19 Å and 1 Li at 2.40 Å, where F had 1 As at 1.74 Å and 1 Li at 2.02 Å, and lies 0.5 Å off the site. At a charge of +1, it has 1 F at 1.67 Å, where F had 1 As at 1.74 Å and 1 Li at 2.02 Å (of which 1 Li is now 2.82 Å away and 1 As is now 2.18 Å away), and lies 0.8 Å off the site. At a charge of +2, with one unpaired electron and 76% of the atoms' spin on one S, it has 1 F at 1.60 Å, where F had 1 As at 1.74 Å and 1 Li at 2.02 Å (of which 1 Li is now 2.87 Å away and 1 As is now 2.40 Å away), and lies 0.8 Å off the site, and one F atom has moved 1.0 Å towards the defect's site. At a charge of +3, it has 2 F at 1.58 Å, where F had 1 As at 1.74 Å and 1 Li at 2.02 Å (of which 1 Li is now 3.07 Å away and 1 As is now 2.47 Å away), and lies 1.1 Å off the site, and 2 F atoms have moved 0.8 to 0.9 Å towards the defect's site.", "At a charge of −1 the defect can capture a hole from the valence-band top, which frees 6.07 eV. The atoms then move, by 2.4 amu^½ Å in mass-weighted distance, and give 1.37 eV to phonons, so the emission peaks at 4.70 eV. Of that relaxation, 0.65 eV is the correction for the cell's size, mostly for the ions' polarisation beyond it. The motion and its forces are only those within the cell. By the forces that set off that motion, the phonons' mean energy is 59 meV, and so the Huang–Rhys factor is 23. That makes the band 0.67 eV wide at half its height in the cold, and 0.74 eV at 300 K. The two states' parabolas cross 4.0 eV up, which is the classical barrier to capture without light. Any error in HSE06's gap passes into these energies. Stiff modes rule the phonons' mean energy, so the Huang–Rhys factor is a lower bound. The hole is taken from its band's edge, though by this method it first traps itself in this crystal, by 1.85 eV, which would lower the zero-phonon line by as much. In our tests in GaN, this method's emission peaks were 0.15 to 0.9 eV too low.", "At a charge of +3 at least one starting structure didn't settle, or rearranged the whole cell, and is left out.", "F₂ is taken as no richer than at 1000 K and 1 bar, and all else is at 0 K. With the Fermi level less than 2.15 eV above the valence-band top its energy is below zero, so it would form until it had pushed the Fermi level back.", "The size correction reaches 3.8 eV, so the energy at a charge of +3 and +2 is less sure. No charge more positive than +3 was calculated, though it may reach one, so a level may be missing, and the formation energy too high. Only the nearest neighbours are listed, so longer bonds may be left out. HSE06 often makes so wide a gap too narrow, by a few tenths of an eV or, in the widest, by over 2 eV, so levels may lie further from one edge or both than is given, and one just inside the true gap may be missed. The edges' error also passes into the formation energies of charged states, and of those with a shallow or localised carrier."]}, "run_times": {"this_property": ["Our DFT code, r²SCAN single point (8 atoms, 100 k-points): 5 s on 4 vCPUs (Intel Xeon).", "Our DFT code, HSE06 single point with band energies (8 atoms, 4×4×4 k-mesh, bands at 2 k-points): 12 s on 16 vCPUs (Intel Xeon).", "Our DFT code, r²SCAN single point with band energies (8 atoms, 6×6×6 k-mesh, bands at 4 k-points): 7 s on 4 vCPUs (Intel Xeon).", "Our DFT code, r²SCAN DFPT Γ-point phonons, permittivity and Born charges with their ground state (8 atoms, 100 k-points, further k-points of its own for the field's response): 9 s on 16 vCPUs (AMD EPYC).", "pydefect, finite-size charge corrections, 17 runs: 2 to 3 s each on 4 vCPUs (AMD EPYC), summing to 50 s.", "Its runs, timed or not, include those on the perfect crystal, and any on an element, but not those behind its hull of competing phases."]}}